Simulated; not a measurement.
{"formula": "CsCrP2S7", "space_group": "C2", "property": "electronic permittivity and Born charges", "method": {"name": "HSE06 perturbation theory, with the ions held, on the structure from r²SCAN, in its magnetic order", "program": "dft", "known_error": "In our tests of HSE06 on 15 magnetic insulators, beside four in which it gave no value or didn't finish, the electronic permittivity was typically 6% from the measured one, and no crystal's mean error was much over 10%, except in two compounds of Eu, whose values were 20 and 51% too high."}, "notes": ["The indices and the reflectance, at normal incidence, hold well below the gap and above the vibrations, and the polarisability is by Clausius and Mossotti's relation. A single permittivity is a mean over directions, and the single index and the reflectance follow from the mean electronic permittivity. The principal indices are listed lowest first, and the birefringence is their spread.", "Tensors have x along a and y in the plane of a and b, and a Born tensor is that of the atom at its site's listed position, with a row for each direction of the field. An element's sites are numbered in the structure's order.", "The structure's stability wasn't tested in HSE06.", "The remaining notes are on the crystal's structure and ground state.", "r²SCAN can choose the wrong magnetic order, or give one to a crystal that really has none."], "caution": "The crystal's structure or ground state is in some doubt; see the notes after the results.", "values": {"electronic_permittivity": 4.39, "refractive_index": 2.1, "principal_refractive_indices": [1.821, 2.157, 2.284], "birefringence": 0.463, "reflectance_below_the_gap": 0.125, "electronic_polarisability_Å3_per_formula_unit": 36.4, "electronic_permittivity_tensor": [[5.22, 0, 0], [0, 4.65, 0], [0, 0, 3.32]], "born_charges_e": [{"site": "Cs", "mean": 1.44, "tensor": [[1.35, 0, -0.02], [0, 1.18, 0], [-0.02, 0, 1.79]]}, {"site": "Cr", "mean": 2.16, "tensor": [[2.99, 0, 0.16], [0, 2.64, 0], [-0.14, 0, 0.84]]}, {"site": "P", "mean": 2.72, "tensor": [[4.02, -0.13, -0.5], [-1.05, 2.96, 0.98], [-0.14, 0.22, 1.19]]}, {"site": "S1", "mean": -1.33, "tensor": [[-2.51, 0, -0.25], [0, -0.96, 0], [-0.14, 0, -0.54]]}, {"site": "S2", "mean": -1.35, "tensor": [[-1.19, 0.83, -0.08], [0.86, -2.29, -0.26], [-0.07, -0.2, -0.57]]}, {"site": "S3", "mean": -1.27, "tensor": [[-1.99, -0.49, 0.16], [-0.54, -0.94, -0.08], [0.07, -0.2, -0.87]]}, {"site": "S4", "mean": -1.24, "tensor": [[-1.75, -0.43, 0.47], [-0.63, -1.16, -0.1], [0.29, -0.07, -0.8]]}]}, "structure": {"cell": {"a": 8.635, "b": 9.656, "c": 6.95, "beta": 96.97}, "sites": [["Cs", "2a", 0, 0, 0], ["Cr", "2b", 0, 0.589, 0.5], ["P", "4c", 0.2007, 0.2411, 0.5715], ["S", "2b", 0, 0.1116, 0.5], ["S", "4c", 0.1419, 0.4149, 0.706], ["S", "4c", 0.1621, 0.618, 0.2425], ["S", "4c", 0.1805, 0.7591, 0.6606]], "relaxed_in": "r²SCAN", "starting_structure": "a measured one from the Crystallography Open Database"}, "ground_state": {"method": "r²SCAN", "program": "dft", "energy_above_hull_meV_per_atom": 0, "magnetic_order": "antiferromagnetic"}, "notes_on_the_results": {"notes": ["The remaining notes are on the crystal's structure and ground state.", "Without a U, the gap in r²SCAN of a compound with moments on an open d shell can be several times too narrow."]}, "run_times": {"this_property": ["HSE06 single point (22 atoms, 12 k-points, spin-polarised): 60 s on 16 vCPUs (Intel Xeon).", "HSE06 DFPT permittivity and Born charges with their ground state (22 atoms, 12 k-points, further k-points of its own for the field's response, spin-polarised): 11 min on 32 vCPUs (Intel Xeon).", "Together these used 6.2 vCPU-hours."]}}